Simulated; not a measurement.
{"material": "In₀.₃₁₂₅Ga₀.₆₈₇₅N/In₀.₁₈₇₅Ga₀.₈₁₂₅N on In₀.₃₁₂₅Ga₀.₆₈₇₅N(0001)", "family": "junctions of wurtzite nitrides and oxides", "design": {"substrate": "In0.3125Ga0.6875N", "face": "0001", "first": "In0.3125Ga0.6875N", "second": "In0.1875Ga0.8125N"}, "junction": "In₀.₃₁₂₅Ga₀.₆₈₇₅N/In₀.₁₈₇₅Ga₀.₈₁₂₅N on In₀.₃₁₂₅Ga₀.₆₈₇₅N(0001)", "substrate": "In0.3125Ga0.6875N", "face": "0001", "method": "VASP 6.6.1, with our DFT code for larger cells. Each layer is strained to the substrate's lattice and relaxed in r²SCAN+rVV10. Its band edges are HSE06's, plus the shift that spin–orbit coupling gives the valence edge in r²SCAN. A superlattice of the two, relaxed in r²SCAN, lines them up. An alloy's conduction edge is the centre of its lowest unfolded valley. For both layers, our DFT code then relaxed the small cell and several random ones of 256 atoms in r²SCAN+rVV10, under the same strain, and calculated their levels in HSE06. The random cells' mean edges take the place of the small cell's. They are lined up with that cell by the mean potential at their atoms. The two programs' energies are matched at the small cell's highest filled and lowest empty levels, and our DFT code's unfolded weights are scaled to match VASP's in the small cell. The superlattice, the spin–orbit shift and the structures that are shown are the small cell's.", "check_against_measurements": {"summary": "Against ten measured wurtzite junctions, all with GaN or ZnO as one side, changes in the barrier for holes were worse than predicting none. That comes from ScAlN on GaN, which missed a second-hand value (Jin et al., 2020, as quoted by Lonergan et al., 2026) by 0.79 eV. Our DFT code gives the same barrier within 0.01, and the cause is unchecked. Scandium was left out of these rules after that was seen. The other nine missed by 0.07 on average, where their measured barriers average only 0.11 and none is over 0.25, so they miss the bar too. Of four barriers for electrons, two came out at about half the measured value, and one at over twice it. Larger barriers are unchecked, and the gaps weren't scored.", "properties": {"barrier for electrons": {"bar": "missed, with only four measured junctions against the six needed, which were 0.18 eV off on barriers that average 0.33", "least_change_taken_as_resolved": "0.35 eV"}, "barrier for holes": {"bar": "missed, with an error in a change of 0.25 eV, or 0.09 without one junction with scandium, where predicting no change has 0.17 and the bar is half of that", "least_change_taken_as_resolved": "0.35 eV"}}, "failed": {"barrier for holes, counting one junction with scandium, which was then left out of the family": "an error in a change of 0.25 eV, against a bar of 0.09 and 0.17 for predicting no change"}}, "limits": "The atoms are at rest and the interfaces abrupt. Each layer is taken as coherent and uniform, whether or not it could be grown so. This method's gaps are mostly too small, by up to about 0.3 eV in cubic III–V compounds, 0.5 in cubic II–VI ones and 0.9 in ZnO, so it can close a narrow gap that is really open. On this polar face the layers' polarisation gives them fields. The barriers are the steps at the interfaces, without those. In both layers, the small cell lines indium up in a chain, which tends to lift and split its top valence levels. That is why the edges are from larger cells. The splitting and the structures that are shown, the superlattice's too, have the chain, and aren't the random alloy's. The random cells' standard errors are only from the scatter between them, and their edges aren't known to have converged with their size. The line-up is the mean over two cuts of the alloy's cell, of which the first is shown. The check against measurements was made without the larger cells, so it doesn't test that step.", "definition": "A barrier is the step in energy that a carrier meets in passing from the first layer into the second, as the mean of the superlattice's two interfaces. For electrons it is the second layer's conduction edge less the first's, and for holes the first layer's valence edge less the second's.", "barriers_eV": {"HSE06": {"electrons": 0.219, "holes": 0.053}, "HSE06 with spin–orbit coupling": {"electrons": 0.219, "holes": 0.049}}, "alignment_as_calculated": "of type I, with both carriers in the first layer, though its smaller barrier is near enough to zero for the method's error to change the type", "fields_along_0001_in_the_superlattices_layers_MV_per_cm": [-0.8, 1.4], "first_layer": {"material": "In0.3125Ga0.6875N", "cell": "one special quasirandom structure of 32 atoms, and 6 random cells of 256 for its edges", "unstrained_a_by_Vegards_law_A": 3.295, "mean_strain_in_plane_percent": 0.0, "strain_along_growth_axis_percent": 0.19, "mean_tensile_stress_in_plane_GPa": 0.2, "mean_bond_lengths_A": {"Ga–N": 1.972, "In–N": 2.118}, "band_gap_eV": {"HSE06": 2.098, "HSE06 with spin–orbit coupling": 2.101}, "standard_errors_of_the_random_cells_mean_eV": {"valence_edge": 0.005, "conduction_edge": 0.003, "gap": 0.007}, "small_cells_HSE06_valleys_above_its_own_conduction_edge_eV": {"Γ": [0.0], "U": [2.73, 2.74, 2.76], "M": [3.74, 3.73, 3.72], "K": [3.95]}, "small_cells_r2SCAN_splitting_of_top_two_valence_bands_by_strain_and_its_low_symmetry_eV": 0.021, "small_cells_own_highest_level_above_the_valence_edge_eV": 0.085, "structure_before_relaxing": {"cell_A": [[6.59, 0.0, 0.0], [-3.295, 5.707, 0.0], [0.0, 0.0, 10.696]], "symbols": ["In", "N", "Ga", "N", "In", "N", "Ga", "N", "In", "N", "Ga", "N", "Ga", "N", "Ga", "N", "Ga", "N", "In", "N", "Ga", "N", "Ga", "N", "In", "N", "Ga", "N", "Ga", "N", "Ga", "N"], "positions_A": [[-0.0, 1.902, 1.337], [-0.0, 1.902, 3.342], [1.648, 0.951, 4.011], [1.648, 0.951, 0.668], [-0.0, 1.902, 6.685], [-0.0, 1.902, 8.69], [1.648, 0.951, 9.359], [1.648, 0.951, 6.016], [-1.648, 4.756, 1.337], [-1.648, 4.756, 3.342], [-0.0, 3.805, 4.011], [-0.0, 3.805, 0.668], [-1.648, 4.756, 6.685], [-1.648, 4.756, 8.69], [-0.0, 3.805, 9.359], [-0.0, 3.805, 6.016], [3.295, 1.902, 1.337], [3.295, 1.902, 3.342], [4.942, 0.951, 4.011], [4.942, 0.951, 0.668], [3.295, 1.902, 6.685], [3.295, 1.902, 8.69], [4.942, 0.951, 9.359], [4.942, 0.951, 6.016], [1.648, 4.756, 1.337], [1.648, 4.756, 3.342], [3.295, 3.805, 4.011], [3.295, 3.805, 0.668], [1.648, 4.756, 6.685], [1.648, 4.756, 8.69], [3.295, 3.805, 9.359], [3.295, 3.805, 6.016]]}, "structure_after_relaxing": {"cell_A": [[6.59, 0.0, 0.0], [-3.295, 5.707, 0.0], [0.0, 0.0, 10.716]], "symbols": ["In", "N", "Ga", "N", "In", "N", "Ga", "N", "In", "N", "Ga", "N", "Ga", "N", "Ga", "N", "Ga", "N", "In", "N", "Ga", "N", "Ga", "N", "In", "N", "Ga", "N", "Ga", "N", "Ga", "N"], "positions_A": [[0.013, 1.915, 1.305], [0.098, 1.966, 3.475], [1.679, 0.967, 4.047], [1.752, 0.99, 0.564], [0.029, 1.899, 6.725], [0.0, 1.888, 8.858], [1.671, 0.944, 9.345], [1.767, 0.902, 6.001], [-1.661, 4.751, 1.359], [-1.654, 4.75, 3.517], [0.015, 3.82, 4.102], [-0.018, 3.827, 0.493], [-1.637, 4.766, 6.68], [-1.657, 4.763, 8.661], [-0.012, 3.819, 9.307], [0.009, 3.917, 6.049], [3.277, 1.918, 1.268], [3.191, 1.976, 3.265], [4.901, 0.96, 4.047], [4.833, 1.007, 0.586], [3.289, 1.894, 6.731], [3.283, 1.9, 8.682], [4.911, 0.952, 9.345], [4.846, 0.895, 6.168], [1.657, 4.735, 1.305], [1.655, 4.637, 3.446], [3.282, 3.781, 4.084], [3.308, 3.693, 0.519], [1.646, 4.751, 6.734], [1.652, 4.751, 8.705], [3.3, 3.787, 9.295], [3.296, 3.791, 6.071]]}}, "second_layer": {"material": "In0.1875Ga0.8125N", "cell": "one special quasirandom structure of 32 atoms, and 6 random cells of 256 for its edges", "unstrained_a_by_Vegards_law_A": 3.25, "mean_strain_in_plane_percent": 1.38, "strain_along_growth_axis_percent": -0.61, "mean_tensile_stress_in_plane_GPa": 5.4, "mean_bond_lengths_A": {"Ga–N": 1.976, "In–N": 2.122}, "band_gap_eV": {"HSE06": 2.37, "HSE06 with spin–orbit coupling": 2.369}, "standard_errors_of_the_random_cells_mean_eV": {"valence_edge": 0.002, "conduction_edge": 0.003, "gap": 0.004}, "small_cells_HSE06_valleys_above_its_own_conduction_edge_eV": {"Γ": [0.0], "U": [2.65, 2.63, 2.65], "M": [3.46, 3.46, 3.46], "K": [3.88]}, "small_cells_r2SCAN_splitting_of_top_two_valence_bands_by_strain_and_its_low_symmetry_eV": 0.044, "small_cells_own_highest_level_above_the_valence_edge_eV": 0.023, "structure_before_relaxing": {"cell_A": [[6.59, 0.0, 0.0], [-3.295, 5.707, 0.0], [0.0, 0.0, 10.475]], "symbols": ["In", "N", "Ga", "N", "Ga", "N", "Ga", "N", "Ga", "N", "Ga", "N", "Ga", "N", "Ga", "N", "In", "N", "Ga", "N", "Ga", "N", "Ga", "N", "Ga", "N", "In", "N", "Ga", "N", "Ga", "N"], "positions_A": [[-0.0, 1.902, 1.309], [-0.0, 1.902, 3.274], [1.648, 0.951, 3.928], [1.648, 0.951, 0.655], [-0.0, 1.902, 6.547], [-0.0, 1.902, 8.511], [1.648, 0.951, 9.166], [1.648, 0.951, 5.892], [-1.648, 4.756, 1.309], [-1.648, 4.756, 3.274], [-0.0, 3.805, 3.928], [-0.0, 3.805, 0.655], [-1.648, 4.756, 6.547], [-1.648, 4.756, 8.511], [-0.0, 3.805, 9.166], [-0.0, 3.805, 5.892], [3.295, 1.902, 1.309], [3.295, 1.902, 3.274], [4.942, 0.951, 3.928], [4.942, 0.951, 0.655], [3.295, 1.902, 6.547], [3.295, 1.902, 8.511], [4.942, 0.951, 9.166], [4.942, 0.951, 5.892], [1.648, 4.756, 1.309], [1.648, 4.756, 3.274], [3.295, 3.805, 3.928], [3.295, 3.805, 0.655], [1.648, 4.756, 6.547], [1.648, 4.756, 8.511], [3.295, 3.805, 9.166], [3.295, 3.805, 5.892]]}, "structure_after_relaxing": {"cell_A": [[6.59, 0.0, 0.0], [-3.295, 5.707, 0.0], [0.0, 0.0, 10.497]], "symbols": ["In", "N", "Ga", "N", "Ga", "N", "Ga", "N", "Ga", "N", "Ga", "N", "Ga", "N", "Ga", "N", "In", "N", "Ga", "N", "Ga", "N", "Ga", "N", "Ga", "N", "In", "N", "Ga", "N", "Ga", "N"], "positions_A": [[-0.0, 1.901, 1.314], [0.0, 1.901, 3.469], [1.661, 0.931, 3.999], [1.633, 0.841, 0.531], [0.0, 1.907, 6.542], [-0.0, 1.912, 8.515], [1.64, 0.933, 9.106], [1.65, 0.936, 5.968], [-1.629, 4.777, 1.248], [-1.546, 4.823, 3.23], [-0.0, 3.839, 3.948], [0.0, 3.906, 0.598], [-1.637, 4.749, 6.589], [-1.64, 4.744, 8.531], [-0.0, 3.815, 9.142], [-0.0, 3.816, 5.926], [3.295, 1.883, 1.264], [3.295, 1.789, 3.403], [4.929, 0.931, 3.999], [4.957, 0.841, 0.531], [3.295, 1.892, 6.59], [3.295, 1.903, 8.556], [4.95, 0.933, 9.106], [4.94, 0.936, 5.968], [1.629, 4.777, 1.248], [1.546, 4.823, 3.23], [3.295, 3.835, 3.941], [3.295, 3.92, 0.627], [1.637, 4.749, 6.589], [1.64, 4.744, 8.531], [3.295, 3.824, 9.144], [3.295, 3.805, 6.078]]}}, "superlattice_before_relaxing": {"cell_A": [[6.59, 0.0, 0.0], [-3.295, 5.707, 0.0], [0.0, 0.0, 31.82]], "symbols": ["In", "N", "Ga", "N", "In", "N", "Ga", "N", "In", "N", "Ga", "N", "Ga", "N", "Ga", "N", "Ga", "N", "In", "N", "Ga", "N", "Ga", "N", "In", "N", "Ga", "N", "Ga", "N", "Ga", "N", "In", "N", "Ga", "N", "In", "N", "Ga", "N", "Ga", "N", "In", "N", "In", "N", "Ga", "N", "In", "N", "Ga", "N", "Ga", "N", "Ga", "N", "Ga", "N", "Ga", "N", "Ga", "N", "Ga", "N", "In", "N", "Ga", "N", "Ga", "N", "Ga", "N", "Ga", "N", "In", "N", "Ga", "N", "Ga", "N", "In", "N", "Ga", "N", "Ga", "N", "Ga", "N", "In", "N", "Ga", "N", "Ga", "N", "In", "N"], "positions_A": [[0.013, 1.915, 1.305], [0.098, 1.966, 3.475], [1.679, 0.967, 4.047], [1.752, 0.99, 0.564], [0.029, 1.899, 6.725], [0.0, 1.888, 8.858], [1.671, 0.944, 9.345], [1.767, 0.902, 6.001], [-1.661, 4.751, 1.359], [-1.654, 4.75, 3.517], [0.015, 3.82, 4.102], [-0.018, 3.827, 0.493], [-1.637, 4.766, 6.68], [-1.657, 4.763, 8.661], [-0.012, 3.819, 9.307], [0.009, 3.917, 6.049], [3.277, 1.918, 1.268], [3.191, 1.976, 3.265], [4.901, 0.96, 4.047], [4.833, 1.007, 0.586], [3.289, 1.894, 6.731], [3.283, 1.9, 8.682], [4.911, 0.952, 9.345], [4.846, 0.895, 6.168], [1.657, 4.735, 1.305], [1.655, 4.637, 3.446], [3.282, 3.781, 4.084], [3.308, 3.693, 0.519], [1.646, 4.751, 6.734], [1.652, 4.751, 8.705], [3.3, 3.787, 9.295], [3.296, 3.791, 6.071], [0.013, 1.915, 12.021], [0.098, 1.966, 14.191], [1.679, 0.967, 14.763], [1.752, 0.99, 11.279], [-1.661, 4.751, 12.075], [-1.654, 4.75, 14.232], [0.015, 3.82, 14.818], [-0.018, 3.827, 11.209], [3.277, 1.918, 11.983], [3.191, 1.976, 13.981], [4.901, 0.96, 14.763], [4.833, 1.007, 11.302], [1.657, 4.735, 12.021], [1.655, 4.637, 14.162], [3.282, 3.781, 14.799], [3.308, 3.693, 11.235], [-0.0, 1.901, 17.388], [-0.0, 1.901, 19.543], [1.661, 0.931, 20.073], [1.633, 0.841, 16.605], [0.0, 1.907, 22.616], [-0.0, 1.912, 24.589], [1.64, 0.933, 25.18], [1.65, 0.936, 22.042], [-1.629, 4.777, 17.322], [-1.546, 4.823, 19.303], [-0.0, 3.839, 20.022], [-0.0, 3.906, 16.672], [-1.637, 4.749, 22.662], [-1.64, 4.744, 24.605], [-0.0, 3.815, 25.216], [-0.0, 3.816, 22.0], [3.295, 1.883, 17.338], [3.295, 1.789, 19.477], [4.929, 0.931, 20.073], [4.957, 0.841, 16.605], [3.295, 1.892, 22.664], [3.295, 1.903, 24.63], [4.95, 0.933, 25.18], [4.94, 0.936, 22.042], [1.629, 4.777, 17.322], [1.546, 4.823, 19.303], [3.295, 3.835, 20.015], [3.295, 3.92, 16.701], [1.637, 4.749, 22.662], [1.64, 4.744, 24.605], [3.295, 3.824, 25.218], [3.295, 3.805, 22.152], [-0.0, 1.901, 27.886], [-0.0, 1.901, 30.04], [1.661, 0.931, 30.57], [1.633, 0.841, 27.102], [-1.629, 4.777, 27.819], [-1.546, 4.823, 29.801], [-0.0, 3.839, 30.519], [-0.0, 3.906, 27.169], [3.295, 1.883, 27.835], [3.295, 1.789, 29.974], [4.929, 0.931, 30.57], [4.957, 0.841, 27.102], [1.629, 4.777, 27.819], [1.546, 4.823, 29.801], [3.295, 3.835, 30.513], [3.295, 3.92, 27.198]]}, "superlattice_after_relaxing": {"cell_A": [[6.59, 0.0, 0.0], [-3.295, 5.707, 0.0], [0.0, 0.0, 31.82]], "symbols": ["In", "N", "Ga", "N", "In", "N", "Ga", "N", "In", "N", "Ga", "N", "Ga", "N", "Ga", "N", "Ga", "N", "In", "N", "Ga", "N", "Ga", "N", "In", "N", "Ga", "N", "Ga", "N", "Ga", "N", "In", "N", "Ga", "N", "In", "N", "Ga", "N", "Ga", "N", "In", "N", "In", "N", "Ga", "N", "In", "N", "Ga", "N", "Ga", "N", "Ga", "N", "Ga", "N", "Ga", "N", "Ga", "N", "Ga", "N", "In", "N", "Ga", "N", "Ga", "N", "Ga", "N", "Ga", "N", "In", "N", "Ga", "N", "Ga", "N", "In", "N", "Ga", "N", "Ga", "N", "Ga", "N", "In", "N", "Ga", "N", "Ga", "N", "In", "N"], "positions_A": [[0.017, 1.924, 1.343], [0.101, 1.965, 3.514], [1.676, 0.959, 4.094], [1.75, 0.989, 0.61], [0.026, 1.889, 6.746], [-0.003, 1.883, 8.87], [1.672, 0.941, 9.338], [1.762, 0.895, 6.037], [-1.624, 4.763, 1.436], [-1.647, 4.744, 3.581], [0.012, 3.812, 4.158], [-0.008, 3.832, 0.507], [-1.643, 4.759, 6.697], [-1.663, 4.761, 8.667], [-0.014, 3.819, 9.289], [0.005, 3.907, 6.093], [3.276, 1.902, 1.344], [3.188, 1.953, 3.33], [4.909, 0.957, 4.086], [4.841, 1.003, 0.65], [3.287, 1.889, 6.743], [3.28, 1.898, 8.684], [4.903, 0.949, 9.337], [4.845, 0.89, 6.198], [1.636, 4.743, 1.396], [1.646, 4.631, 3.52], [3.282, 3.77, 4.115], [3.312, 3.701, 0.737], [1.647, 4.745, 6.746], [1.652, 4.75, 8.708], [3.296, 3.783, 9.286], [3.294, 3.784, 6.095], [0.01, 1.919, 11.962], [0.097, 1.982, 14.114], [1.654, 0.964, 14.683], [1.756, 0.991, 11.264], [-1.663, 4.748, 12.031], [-1.652, 4.748, 14.173], [0.011, 3.82, 14.757], [-0.02, 3.833, 11.18], [3.273, 1.921, 11.967], [3.187, 1.986, 13.964], [4.92, 0.963, 14.677], [4.824, 1.008, 11.288], [1.654, 4.733, 11.981], [1.647, 4.638, 14.11], [3.279, 3.811, 14.745], [3.304, 3.688, 11.217], [0.028, 1.912, 17.426], [0.005, 1.899, 19.57], [1.656, 0.926, 20.1], [1.654, 0.852, 16.606], [-0.003, 1.906, 22.612], [-0.001, 1.914, 24.571], [1.638, 0.933, 25.148], [1.647, 0.93, 22.053], [-1.628, 4.784, 17.333], [-1.545, 4.825, 19.312], [-0.004, 3.833, 20.041], [0.004, 3.913, 16.704], [-1.636, 4.745, 22.663], [-1.638, 4.742, 24.592], [0.002, 3.815, 25.197], [-0.004, 3.814, 22.003], [3.28, 1.899, 17.416], [3.289, 1.791, 19.532], [4.932, 0.925, 20.084], [4.952, 0.85, 16.775], [3.296, 1.889, 22.656], [3.295, 1.903, 24.611], [4.951, 0.931, 25.147], [4.941, 0.932, 22.042], [1.629, 4.767, 17.383], [1.547, 4.806, 19.347], [3.304, 3.839, 20.042], [3.293, 3.916, 16.722], [1.634, 4.747, 22.653], [1.638, 4.742, 24.584], [3.293, 3.826, 25.188], [3.296, 3.804, 22.162], [-0.001, 1.898, 27.84], [-0.001, 1.894, 29.984], [1.68, 0.942, 30.49], [1.63, 0.843, 27.058], [-1.633, 4.781, 27.768], [-1.551, 4.832, 29.734], [-0.002, 3.844, 30.416], [0.003, 3.907, 27.14], [3.297, 1.886, 27.762], [3.299, 1.798, 29.88], [4.912, 0.948, 30.514], [4.961, 0.839, 27.057], [1.635, 4.782, 27.78], [1.558, 4.835, 29.751], [3.303, 3.828, 30.444], [3.294, 3.925, 27.154]]}, "run_times": ["r²SCAN+rVV10 relaxation of the 32-atom cell in our DFT code, 2 runs (32 atoms): 18 to 23 s each on 16 vCPUs (AMD EPYC, Intel Xeon).", "HSE06 levels of the 32-atom cell in our DFT code, 2 runs (32 atoms): 51 to 81 s each on 16 vCPUs (Intel Xeon).", "r²SCAN+rVV10 relaxation of a random cell of 256 atoms in our DFT code, 12 runs (256 atoms): 153 to 483 s each on 32 vCPUs (AMD EPYC, Intel Xeon).", "HSE06 levels of a random cell of 256 atoms in our DFT code, 12 runs (256 atoms): 147 to 437 s each on 32 vCPUs (AMD EPYC, Intel Xeon)."]}